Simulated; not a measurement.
{"formula": "ZnTa2N4", "space_group": "Fd-3m", "property": "band gap", "method": {"name": "HSE06, without phonons or spin–orbit coupling, but for the values that name the coupling", "program": "dft", "known_error": "In our tests on 150 semiconductors to which it gave 1 to 4 eV, HSE06 missed the measured gap by 0.3 eV on average, and was up to about 1 eV too narrow in ionic ones."}, "notes": ["The change that spin–orbit coupling makes to the gap is from HSE06 made self-consistent with it."], "values": {"band_gap_eV": 1.13, "gap_type": "direct", "valence_top_at": "Γ", "conduction_bottom_at": "Γ", "least_direct_gap_eV": 1.13, "band_gap_with_spin_orbit_eV": 1.1, "least_direct_gap_with_spin_orbit_eV": 1.1}, "structure": {"origin_choice": 2, "cell": {"a": 8.728}, "sites": [["Zn", "8a", 0.125, 0.125, 0.125], ["Ta", "16d", 0.5, 0.5, 0.5], ["N", "32e", 0.2609, 0.2609, 0.2609]], "relaxed_in": "r²SCAN", "starting_structure": "a calculated one from the Alexandria database"}, "ground_state": {"method": "r²SCAN", "program": "dft", "energy_above_hull_meV_per_atom": 30, "band_gap_eV": 0.56, "band_gap_with_spin_orbit_eV": 0.55, "magnetic_order": "none"}, "run_times": {"this_property": ["HSE06 single point, 2 runs (14 atoms): 6 s (3×3×3 k-mesh) and 15 s (5×5×5 k-mesh) on 16 vCPUs (AMD EPYC).", "HSE06+SOC single point (14 atoms, 3×3×3 k-mesh): 64 s on 16 vCPUs (AMD EPYC).", "Together these used 23 vCPU-minutes."]}}